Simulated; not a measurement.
{"conductor": "Cu (fcc)", "boundary": "Σ27 (115)[1-10] symmetric tilt boundary", "disorientation_deg": 31.6, "guest": "Zn", "series": ["The resistance that guests add to the Σ27 (115)[1-10] symmetric tilt boundary of Cu (fcc)", "The resistance that Zn adds to conductors' grain boundaries"], "method": "Landauer transmission at zero bias between two semi-infinite perfect crystals, from plane-wave PAW DFT in our DFT code, in r²SCAN, PBEsol and LAK (the meta-GGA of Lebeda, Aschebrock and Kümmel), all on one structure. The junction's potential comes from a slab of 162 atoms, with about 15 Å or more of each crystal, k-points that span 38 Å or more, a Gaussian smearing of 0.1 eV and no search for lower electronic states. Each crystal's potential comes from a bulk run of its own. The plane waves fade out smoothly around 450 eV in r²SCAN, 360 eV in PBEsol and 570 eV in LAK. The conductance per area, G, is averaged over the electrons' energies at 300 K, with the atoms at rest, and is summed over 1,649 inequivalent k-points in r²SCAN, which the program refined. With G₁ and G₂ the perfect crystals' ballistic conductances, the specific resistance is 1/G − (1/G₁ + 1/G₂)/2, a formula that takes the arriving electrons' directions to be randomised. 1 fΩ m² is 10⁻¹⁵ Ω m². Those sizes and methods are of the cell with 3.01 guests per nm². The clean boundary has the same cutoffs, in its own repeat.", "structure_found_by": "The clean boundary is flat, ordered and at 0 K. 4,129 trials on interatomic potentials, ranked by the learned potential PET-MAD, proposed its forms. r²SCAN relaxed the best in a periodic bicrystal, whose boundaries are about 12 Å apart, and this is the lowest that ended soundly, or the simplest that ties with it. It was then set between two perfect crystals at r²SCAN's lattice, which were held at the offset of that bicrystal's grains, and r²SCAN relaxed the 26 Å between them again, in a slab with about 7 Å or more of each. At 1.0 guests per nm², a learned potential proposed the guest's sites, r²SCAN relaxed 8 of them, and the lowest sound one was taken. Each denser cell starts from that site in a smaller repeat, with no new search, so it needn't be the lowest form at its coverage, and whether it would form wasn't calculated. Every cell was relaxed as a bicrystal with guests at one of its two boundaries, whose grains could part and slide, and then between perfect crystals as the clean one was. The guests are an ordered array, and not a random one. The dilute guest had no moment over 0.1 μB, so no cell has spin.", "tests": "On 15 ordered grain boundaries in 11 conductors, 25 Å of each crystal in the slab changed the resistance by at most 0.5%. Relaxing a region about 10 Å thicker around each of those boundaries changed its resistance by at most 2%. As a second code, SIESTA with TBtrans repeated 200 of our smaller ordered boundaries in PBEsol, on the same structures and by the same formula. Of those, 95 had a guest, and 183 were drawn at random. It gave no result on 2 more. Our DFT code's whole resistance differed from SIESTA's by a median 1.3%, and by at most 20%. In seven null tests, in which the guest was the host's own atom in a shaken supercell, the resistance came within 1.5% of the clean boundary's, and our margin for a real change is twice that. Without the refined run, what the guests add in the main method moved by a median 0.2% of the clean boundary's resistance, and by at most 3%, in 51 cells of 19 cases. A null test at copper's coherent twin was then 3.6% off, so without that run the margin is 7% at a boundary that reflects under a tenth.", "lab_check": "We found no usable measurement of what a known amount of an impurity adds to a boundary's resistance. On elemental metals' clean boundaries this method missed its lab check, as in earlier studies, since real polycrystals resisted up to several times as much.", "doubts": ["Some of these results are doubtful; see the notes after them."], "the_dilute_site": {"about": "In r²SCAN, PBEsol and RPBE, on r²SCAN's structures, scaled to each method's lattice, at a fixed length and at 0 K. A negative energy favours the boundary over the guest's lowest site in the bulk. In 20 tests, twice the area moved such an energy by about 0.04 eV on average (3 to 6% of the mean size), and by 0.2 eV at most. The lab check above isn't of these energies.", "sort": "in place of Cu", "distance_from_the_boundary's_plane_A": 2.99, "segregation_energy_eV": {"r²SCAN": -0.1, "PBEsol": -0.11, "RPBE": -0.09}}, "by_coverage": [{"guests_per_nm2": 1.0, "guests'_spacing_along_their_rows_and_between_those_A": [7.6, 13.2], "doubts": ["Some of these results are doubtful; see the notes after them."], "results": {"r²SCAN": {"specific_resistance_fOhm_m2": 0.12, "conductance_per_fOhm_m2": 0.9944, "perfect_crystal's_ballistic_conductance_per_fOhm_m2": 1.13, "percent_of_channels_reflected": 12.0, "program's_estimate_of_the_k_sum's_error_in_the_conductance_percent": 0.2}, "PBEsol": {"specific_resistance_fOhm_m2": 0.12, "conductance_per_fOhm_m2": 0.997, "perfect_crystal's_ballistic_conductance_per_fOhm_m2": 1.13, "percent_of_channels_reflected": 12.0, "program's_estimate_of_the_k_sum's_error_in_the_conductance_percent": 0.2}, "LAK": {"specific_resistance_fOhm_m2": 0.124, "conductance_per_fOhm_m2": 0.9885, "perfect_crystal's_ballistic_conductance_per_fOhm_m2": 1.13, "percent_of_channels_reflected": 12.3, "program's_estimate_of_the_k_sum's_error_in_the_conductance_percent": 0.2}}, "clean_boundary's_specific_resistance_fOhm_m2": {"r²SCAN": 0.121, "PBEsol": 0.122, "LAK": 0.124}, "added_resistance_fOhm_m2": {"r²SCAN": -0.001, "PBEsol": -0.001, "LAK": 0.0}, "added_as_percent_of_the_clean": {"r²SCAN": -1, "PBEsol": -1, "LAK": 0}, "agreement": "The change is within our margin of 3% in every method.", "in_r²SCAN": {"guest's_neighbours_within_1.25_times_its_shortest_bonds_A": {"Cu": [2.54, 2.54, 2.54, 2.56, 2.6, 2.6, 2.63, 2.63, 2.66, 2.66, 2.67, 2.67]}, "widening_over_the_clean_boundary_A": 0.02, "grains'_slide_from_the_start_A": 0.01, "largest_change_in_a_distance_under_3.5_A_from_the_start_A": 0.02, "guest's_Bader_charge_e": 0.27}, "notes_on_the_results": {"doubts": ["In r²SCAN and PBEsol and LAK this cell or the clean one lacks the second, refined self-consistent run, so their difference is less sure.", "An atom moved by 0.4 Å in the last relaxation, so this form differs from the bicrystal's."]}}, {"guests_per_nm2": 3.01, "guests'_spacing_along_their_rows_and_between_those_A": [2.5, 13.1], "doubts": ["Some of these results are doubtful; see the notes after them."], "results": {"r²SCAN": {"specific_resistance_fOhm_m2": 0.137, "conductance_per_fOhm_m2": 0.9784, "perfect_crystal's_ballistic_conductance_per_fOhm_m2": 1.13, "percent_of_channels_reflected": 13.4, "program's_estimate_of_the_k_sum's_error_in_the_conductance_percent": 0.3}, "PBEsol": {"specific_resistance_fOhm_m2": 0.135, "conductance_per_fOhm_m2": 0.9824, "perfect_crystal's_ballistic_conductance_per_fOhm_m2": 1.13, "percent_of_channels_reflected": 13.3, "program's_estimate_of_the_k_sum's_error_in_the_conductance_percent": 0.3}, "LAK": {"specific_resistance_fOhm_m2": 0.143, "conductance_per_fOhm_m2": 0.9702, "perfect_crystal's_ballistic_conductance_per_fOhm_m2": 1.13, "percent_of_channels_reflected": 13.9, "program's_estimate_of_the_k_sum's_error_in_the_conductance_percent": 0.2}}, "clean_boundary's_specific_resistance_fOhm_m2": {"r²SCAN": 0.121, "PBEsol": 0.122, "LAK": 0.124}, "added_resistance_fOhm_m2": {"r²SCAN": 0.015, "PBEsol": 0.014, "LAK": 0.019}, "added_as_percent_of_the_clean": {"r²SCAN": 13, "PBEsol": 11, "LAK": 15}, "agreement": "All 3 methods with a value have it raise the resistance, by 11% to 15%.", "in_r²SCAN": {"guest's_neighbours_within_1.25_times_its_shortest_bonds_A": {"Zn": [2.53, 2.53], "Cu": [2.57, 2.58, 2.66, 2.66, 2.66, 2.66, 2.71, 2.71, 2.73, 2.73, 3.09]}, "widening_over_the_clean_boundary_A": 0.05, "grains'_slide_from_the_start_A": 0.03, "largest_change_in_a_distance_under_3.5_A_from_the_start_A": 0.09, "guest's_Bader_charge_e": 0.21}, "notes_on_the_results": {"doubts": ["In r²SCAN and PBEsol and LAK this cell or the clean one lacks the second, refined self-consistent run, so their difference is less sure.", "An atom moved by 0.3 Å in the last relaxation, so this form differs from the bicrystal's."]}}], "the_boundary": {"about": "In r²SCAN, for the clean boundary in the periodic bicrystal. A bond joins atoms within 3.05 Å. An atom is disturbed if its neighbours lie, as a root mean square, over a tenth of the shortest bond from their places in either grain. The grains are distorted even in their middles, so the bicrystal's two boundaries interact. ", "lattice_constants_A": [3.576, 3.576, 3.576], "energy_J_m2": 0.767, "excess_volume_A3_per_A2": 0.1, "repeat's_area_A2": 33.2, "the_boundary's_plane_is": "a glide plane", "disturbed_atoms_per_nm2": 72.3, "net_bonds_missing_per_nm2": 6.0, "shortest_distances_A": {"bicrystal": {"Cu–Cu": 2.41}, "bulk": {"Cu–Cu": 2.53}}}, "structure_at_3.01_guests_per_nm2": {"guest's_place_among_the_atoms_between_counted_from_0": 28, "repeat_in_the_plane_A": [[2.5284, 0.0, 0.0], [0.0, 13.1378, 0.0]], "lower_crystal": {"fills_the_heights_below_A": -0.29, "vectors_A": [[-2.5284, 0.0, 0.0], [1.2642, -6.5689, 0.0], [0.0, 2.4329, 0.6881]], "atoms_A": [["Cu", 1.263, 9.853, 6.247]]}, "atoms_between_A": [["Cu", 1.263, 1.084, 0.042], ["Cu", -0.001, 7.666, 0.053], ["Cu", 1.263, 3.514, 0.723], ["Cu", -0.001, 10.097, 0.75], ["Cu", 1.263, 5.955, 1.414], ["Cu", -0.001, 12.523, 1.43], ["Cu", 1.263, 8.396, 2.12], ["Cu", -0.001, 1.803, 2.097], ["Cu", 1.263, 10.834, 2.824], ["Cu", -0.001, 4.229, 2.762], ["Cu", 1.263, 0.113, 3.5], ["Cu", -0.001, 6.672, 3.46], ["Cu", 1.263, 2.514, 4.155], ["Cu", -0.001, 9.138, 4.184], ["Cu", 1.263, 4.932, 4.795], ["Cu", -0.001, 11.579, 4.907], ["Cu", 1.263, 7.409, 5.484], ["Cu", -0.001, 0.822, 5.594], ["Cu", -0.001, 3.214, 6.215], ["Cu", 1.263, 9.902, 6.249], ["Cu", -0.001, 5.667, 6.788], ["Cu", 1.263, 12.289, 7.051], ["Cu", -0.001, 8.174, 7.485], ["Cu", 1.263, 1.518, 7.699], ["Cu", 1.263, 3.981, 8.22], ["Cu", -0.001, 10.566, 8.383], ["Cu", 1.263, 6.461, 8.739], ["Cu", 1.263, 8.739, 9.566], ["Zn", -0.001, 12.939, 9.376], ["Cu", -0.001, 2.357, 9.706], ["Cu", -0.001, 4.923, 10.157], ["Cu", 1.263, 10.949, 10.601], ["Cu", 1.263, 6.84, 11.176], ["Cu", 1.263, 0.951, 11.415], ["Cu", -0.001, 8.893, 11.713], ["Cu", 1.263, 3.43, 11.583], ["Cu", -0.001, 12.116, 12.356], ["Cu", -0.001, 5.338, 12.691], ["Cu", 1.263, 10.126, 13.349], ["Cu", -0.001, 2.685, 13.493], ["Cu", 1.263, 7.415, 13.656], ["Cu", 1.263, 0.527, 13.872], ["Cu", 1.263, 4.679, 14.669], ["Cu", -0.001, 11.632, 14.809], ["Cu", -0.001, 9.018, 15.23], ["Cu", -0.001, 6.554, 15.808], ["Cu", 1.263, 2.352, 15.571], ["Cu", 1.263, 13.152, 16.272], ["Cu", -0.001, 4.139, 16.771], ["Cu", 1.263, 10.658, 16.741], ["Cu", 1.263, 8.225, 17.299], ["Cu", -0.001, 1.691, 17.596], ["Cu", 1.263, 5.861, 18.016], ["Cu", -0.001, 12.323, 18.219], ["Cu", -0.001, 9.892, 18.782], ["Cu", 1.263, 3.418, 18.835], ["Cu", -0.001, 7.508, 19.431], ["Cu", 1.263, 0.903, 19.571], ["Cu", -0.001, 5.106, 20.136], ["Cu", 1.263, 11.58, 20.227], ["Cu", -0.001, 2.634, 20.87], ["Cu", 1.263, 9.17, 20.862], ["Cu", -0.001, 0.161, 21.587], ["Cu", 1.263, 6.763, 21.527], ["Cu", -0.001, 10.859, 22.265], ["Cu", 1.263, 4.331, 22.21], ["Cu", -0.001, 8.433, 22.928], ["Cu", 1.263, 1.878, 22.922], ["Cu", -0.001, 6.008, 23.598], ["Cu", 1.263, 12.567, 23.624], ["Cu", -0.001, 3.572, 24.279], ["Cu", 1.263, 10.124, 24.305], ["Cu", -0.001, 1.132, 24.981], ["Cu", 1.263, 7.691, 24.985]], "upper_crystal": {"fills_the_heights_above_A": 25.319, "vectors_A": [[2.5284, 0.0, 0.0], [-1.2642, 6.5689, 0.0], [0.0, -2.4329, 0.6881]], "atoms_A": [["Cu", -0.001, 9.878, 18.781]]}}, "notes_on_the_results": {"doubts": ["The bicrystal in which it was searched was distorted even in its grains' middles, so thicker grains may have another form."]}, "run_times": ["r²SCAN relaxation between two leads, in our DFT code (114 atoms): 21 s on one H200.", "r²SCAN relaxation of a bicrystal and its third vector, in our DFT code (216 atoms): 380 s on 32 vCPUs (AMD EPYC 9755).", "r²SCAN relaxation of a bicrystal and its third vector, in our DFT code (216 atoms): 16 s on one H100.", "r²SCAN relaxation between two leads, in our DFT code, in which at least one calculation stopped for want of memory: 674 s on 32 vCPUs (AMD EPYC 9755).", "r²SCAN relaxation between two leads, in our DFT code (342 atoms): 66 s on one H100.", "r²SCAN transmission in our DFT code, 2 runs (162 to 486 atoms): 106 to 1,209 s each on one H100.", "PBEsol transmission in our DFT code, 2 runs (162 to 486 atoms): 123 to 1,220 s each on one H100.", "LAK transmission in our DFT code, 2 runs (162 to 486 atoms): 130 to 1,254 s each on one H100.", "r²SCAN relaxation of a bicrystal and its third vector, in our DFT code, 2 runs (72 atoms): 69 to 73 s each on 16 vCPUs (AMD EPYC, AMD EPYC 9755).", "r²SCAN relaxation between two leads, in our DFT code (114 atoms): 231 s on 32 vCPUs (AMD EPYC).", "r²SCAN transmission in our DFT code (162 atoms): 2,647 s on 32 vCPUs (AMD EPYC).", "PBEsol transmission in our DFT code (162 atoms): 5,565 s on 32 vCPUs (AMD EPYC 9755).", "LAK transmission in our DFT code (162 atoms): 3,609 s on 32 vCPUs (AMD EPYC)."]}